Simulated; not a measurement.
{"formula": "BiCuP2Se6", "space_group": "R-3", "property": "electric field gradients and quadrupole couplings", "method": {"name": "r²SCAN+rVV10", "program": "dft", "known_error": "In our tests on 74 crystals, 83 quadrupole couplings of various elements lay typically 10% from the measured ones, and within 25% four times in five, though small ones can be far off."}, "notes": ["The gradients are for atoms at rest. Vzz is the tensor's principal value of largest size. A coupling is the size of eQVzz/h, for the isotope's tabulated quadrupole moment Q (Stone, IAEA, INDC(NDS)-0833, 2021, and for Bi arXiv:2503.19488). A site's number counts its element's sites in the structure's order. The gradients are calculated with harder PAW data than usual, which can change the gradients at elements other than Bi by about a tenth.", "Spin–orbit coupling is left out, which can move the gradients at and beside Bi. In our tests it moved some heavy elements' by next to nothing, and Bi's in Bi₂Se₃ by over half.", "The remaining notes are on the crystal's structure and ground state.", "r²SCAN+rVV10 puts Cu's and Ag's filled d levels too high, so such a compound's gap is typically 0.6 to 1.1 eV too narrow, and can close.", "With spin–orbit coupling a gap in r²SCAN+rVV10 is usually too narrow, so it needn't be nearer the real one than the gap without."], "caution": "The crystal's structure or ground state is in some doubt; see the notes after the results.", "structure": {"cell": {"a": 6.566, "c": 80.957}, "sites": [["Bi", "6c", 0, 0, 0.0454], ["Bi", "6c", 0, 0, 0.2047], ["Cu", "6c", 0, 0, 0.3585], ["Cu", "6c", 0, 0, 0.4423], ["P", "6c", 0, 0, 0.1117], ["P", "6c", 0, 0, 0.1397], ["P", "6c", 0, 0, 0.2769], ["P", "6c", 0, 0, 0.3049], ["Se", "18f", 0.0198, 0.3405, 0.7695], ["Se", "18f", 0.0088, 0.3833, 0.1864], ["Se", "18f", 0.0156, 0.3278, 0.6861], ["Se", "18f", 0.0119, 0.6233, 0.0634]], "relaxed_in": "r²SCAN+rVV10", "starting_structure": "a measured one from the Crystallography Open Database"}, "values": {"sites": {"Bi1": {"Vzz_1e21_V_per_m2": 3.3, "asymmetry": 0.0, "Vzz_axis": "along c", "isotope": "209Bi", "quadrupole_coupling_size_MHz": 33.7, "highest_NQR_line_MHz": 5.61}, "Bi2": {"Vzz_1e21_V_per_m2": 3.16, "asymmetry": 0.0, "Vzz_axis": "along c", "isotope": "209Bi", "quadrupole_coupling_size_MHz": 32.3, "highest_NQR_line_MHz": 5.38}, "Cu1": {"Vzz_1e21_V_per_m2": 5.26, "asymmetry": 0.0, "isotope": "63Cu", "quadrupole_coupling_size_MHz": 28.0, "highest_NQR_line_MHz": 14.0}, "Cu2": {"Vzz_1e21_V_per_m2": 5.42, "asymmetry": 0.0, "isotope": "63Cu", "quadrupole_coupling_size_MHz": 28.8, "highest_NQR_line_MHz": 14.4}, "P1": {"Vzz_1e21_V_per_m2": -1.21, "asymmetry": 0.0}, "P2": {"Vzz_1e21_V_per_m2": 1.21, "asymmetry": 0.0}, "P3": {"Vzz_1e21_V_per_m2": 1.24, "asymmetry": 0.0}, "P4": {"Vzz_1e21_V_per_m2": -1.33, "asymmetry": 0.0}, "Se1": {"Vzz_1e21_V_per_m2": 42.3, "asymmetry": 0.26}, "Se2": {"Vzz_1e21_V_per_m2": 41.7, "asymmetry": 0.68}, "Se3": {"Vzz_1e21_V_per_m2": 42.3, "asymmetry": 0.26}, "Se4": {"Vzz_1e21_V_per_m2": 41.9, "asymmetry": 0.68}}}, "ground_state": {"method": "r²SCAN+rVV10", "program": "dft", "energy_above_hull_meV_per_atom": 6, "magnetic_order": "none"}, "notes_on_the_results": {"notes": ["By Löwdin's projections, Bi1's p orbital along the axis of Vzz holds 0.75 electrons, and the two across it 0.77 each on average; Bi2's p orbital along the axis of Vzz holds 0.76 electrons, and the two across it 0.77 each on average. These counts move charge from anions to cations, so they compare only between sites with like neighbours, and to about 0.03 electron. In our tests an imbalance of under 0.2 electron followed the gradient poorly.", "The remaining notes are on the crystal's structure and ground state.", "The crystal's relaxation moved far from the starting structure.", "The ground state's band edges weren't searched for again with spin–orbit coupling, so its gap with that may be too wide."]}, "run_times": {"this_property": ["r²SCAN+rVV10 single point with electric field gradients (40 atoms, 49 k-points, 800 eV cutoff): 2.5 min on 16 vCPUs (AMD EPYC).", "r²SCAN+rVV10 single point (40 atoms, 49 k-points): 55 s on 16 vCPUs (AMD EPYC).", "Together these used 55 vCPU-minutes."]}}